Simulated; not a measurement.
{"formula": "AgCuIn2Se4", "space_group": "I-4", "property": "Seebeck coefficient against doping and temperature", "of": {"carriers": "electrons"}, "method": {"name": "Boltzmann equation at a constant relaxation time, on r²SCAN's bands with spin–orbit coupling and without rVV10", "program": "The DFT code and BoltzTraP2 26.3.1", "known_error": "In our tests on six undoped semimetals at 300 K, it had the wrong sign in four, and missed the measured coefficients by 9 to 177 μV/K. In later tests with the DFT code on ScAs and WSi₂, whose bands overlap by over 1 eV, it had the right signs, and missed their small coefficients by up to 7 μV/K. In our tests on 18 doped crystals with gaps under 1 eV in r²SCAN, it missed 76 measured coefficients by 24 μV/K in the median, and nine in ten by under 100."}, "notes": ["BoltzTraP2 interpolated the bands from 170 k-points that symmetry leaves distinct, and misses further points near the edges by about 2 meV.", "The undoped values hang on the gap, and the coefficient above all on the assumption that electrons and holes have the same relaxation time.", "Each mass is that of one parabolic band with as many electrons and the same conductivity or Seebeck coefficient. Those are of the electrons alone, and count the undoped crystal's own among them.", "The values without an axis are for grains of all orientations side by side.", "While one sign of carrier conducts, the coefficient depends on how the relaxation time changes with energy, and not on its length. The second set of values has scattering in proportion to the density of states, which in doped crystals missed measurements by more, nearly always falling short, and sometimes had the wrong sign.", "Doping only moves the Fermi level in the static crystal's bands, which is crude at 10²¹ per cm³. Phonon drag and polarons are left out, and whether the crystal can be so doped or so heated isn't calculated.", "The remaining notes are on the crystal's structure and ground state.", "r²SCAN+rVV10 puts Cu's and Ag's filled d levels too high, so such a compound's gap is typically 0.6 to 1.1 eV too narrow, and can close."], "caution": "Some of these results are doubtful; see the notes after them.", "structure": {"cell": {"a": 5.911, "c": 11.831}, "sites": [["Ag", "2a", 0, 0, 0], ["Cu", "2c", 0, 0.5, 0.25], ["In", "2b", 0, 0, 0.5], ["In", "2d", 0, 0.5, 0.75], ["Se", "8g", 0.2338, 0.263, 0.3678]], "relaxed_in": "r²SCAN+rVV10", "starting_structure": "a calculated one from the Materials Project"}, "values": {"net_doping_per_cm3": [1e+18, 1e+19, 1e+20, 1e+21], "seebeck_coefficient_microvolt_per_K": {"300 K": [-113, -47, null, null], "600 K": [-114, -91, null, null], "900 K": [-90, -106, null, null]}, "seebeck_coefficient_with_scattering_by_density_of_states_microvolt_per_K": {"300 K": [-41, -3, null, null], "600 K": [-57, -14, null, null], "900 K": [-46, -28, null, null]}, "seebeck_coefficient_by_axis_microvolt_per_K": {"a": {"300 K": [-114, -48, null, null], "600 K": [-116, -92, null, null], "900 K": [-92, -107, null, null]}, "c": {"300 K": [-110, -46, null, null], "600 K": [-109, -89, null, null], "900 K": [-85, -102, null, null]}}, "conductivity_over_relaxation_time_1e18_per_ohm_m_s": {"300 K": [0.48, 2.6, null, null], "600 K": [0.91, 2.5, null, null], "900 K": [2.0, 2.8, null, null]}, "conductivity_over_relaxation_time_by_axis_1e18_per_ohm_m_s": {"a": {"300 K": [0.47, 2.6, null, null], "600 K": [0.9, 2.5, null, null], "900 K": [2.0, 2.8, null, null]}, "c": {"300 K": [0.5, 2.6, null, null], "600 K": [0.93, 2.5, null, null], "900 K": [2.0, 2.8, null, null]}}, "undoped_seebeck_coefficient_microvolt_per_K": {"300 K": -167, "600 K": -106, "900 K": -86}, "undoped_seebeck_coefficient_with_scattering_by_density_of_states_microvolt_per_K": {"300 K": -135, "600 K": -66, "900 K": -49}, "undoped_seebeck_coefficient_by_axis_microvolt_per_K": {"a": {"300 K": -170, "600 K": -108, "900 K": -88}, "c": {"300 K": -161, "600 K": -101, "900 K": -81}}, "undoped_conductivity_over_relaxation_time_1e18_per_ohm_m_s": {"300 K": 0.12, "600 K": 0.8, "900 K": 2.0}, "undoped_conductivity_over_relaxation_time_by_axis_1e18_per_ohm_m_s": {"a": {"300 K": 0.12, "600 K": 0.79, "900 K": 1.9}, "c": {"300 K": 0.13, "600 K": 0.82, "900 K": 2.0}}, "undoped_carriers_of_each_sign_per_cm3": {"300 K": 2e+17, "600 K": 2.2e+18, "900 K": 7.4e+18}, "fermi_level_above_the_conduction_band_bottom_eV": {"300 K": [0.08, 0.26, null, null], "600 K": [0.11, 0.24, null, null], "900 K": [0.17, 0.24, null, null]}, "conductivity_mass_in_electron_masses": {"300 K": [0.06, 0.11, null, null], "600 K": [0.085, 0.11, null, null], "900 K": [0.12, 0.13, null, null]}, "seebeck_mass_in_electron_masses": {"300 K": [0.043, 0.073, null, null], "600 K": [0.058, 0.077, null, null], "900 K": [0.079, 0.088, null, null]}, "highest_power_factor_over_relaxation_time_1e10_W_per_m_K2_s": {"300 K": 0.62, "600 K": 2.1, "900 K": 4.4}, "doping_at_that_power_factor_per_cm3": {"300 K": 2e+18, "600 K": 2e+19, "900 K": 6e+19}, "seebeck_coefficient_at_that_power_factor_microvolt_per_K": {"300 K": -95, "600 K": -73, "900 K": -74}, "with_a_coefficient_of_at_least_100_microvolt_per_K": {"highest_power_factor_over_relaxation_time_1e10_W_per_m_K2_s": {"300 K": 0.62, "600 K": 2.0, "900 K": 3.9}, "doping_at_that_power_factor_per_cm3": {"300 K": 1e+18, "600 K": 7e+18, "900 K": 2e+19}, "seebeck_coefficient_at_that_power_factor_microvolt_per_K": {"300 K": -101, "600 K": -100, "900 K": -100}}, "gap_of_these_bands_eV": 0.11}, "ground_state": {"method": "r²SCAN+rVV10", "program": "dft", "energy_above_hull_meV_per_atom": 4, "magnetic_order": "none"}, "notes_on_the_results": {"notes": ["The undoped crystal's own electrons and holes change the coefficient by 10 μV/K or more up to 10¹⁸ per cm³ at 600 K and up to 10¹⁹ at 900 K, and the second set's often at heavier doping and lower temperature too. Those values hang on the gap, and on giving electrons and holes the same relaxation time. r²SCAN usually makes a gap too narrow. HSE06 gives these bands a gap of 0.77 eV.", "The bands have a gap of 0.11 eV, against a gap of 0.14 eV without spin–orbit coupling. A narrow gap or an overlap can change much with the method, and these results with it.", "Within 0.3 eV of their bottom, the conduction bands have minima at Γ (one valley).", "A null Seebeck coefficient at one doping is where the Fermi level would lie over 0.5 eV beyond the gap, which wasn't calculated.", "The highest power factor is sought among the dopings of 10¹⁷ to 10²¹ per cm³ that give the coefficient the carriers' own sign, and leave the Fermi level within 0.5 eV of the gap. At 300, 600 and 900 K its coefficient is under 100 μV/K in size, so the carriers' own conduction of heat would leave a poor thermoelectric."]}, "run_times": {"this_property": ["r²SCAN single point, 2 runs (8 atoms): 13 s (4×4×4 k-mesh) and 23 s (200 k-points) on 4 vCPUs (AMD EPYC).", "r²SCAN single point with band energies, 3 runs (8 atoms, 128 k-points): from 14 s (bands at 3 k-points) to 33 s (bands at 97 k-points) on 4 vCPUs (AMD EPYC), summing to 66 s.", "r²SCAN+SOC single point with band energies, 4 runs (8 atoms, 5×5×5 k-mesh): from 23 s (bands at 15 k-points) to 42 s (bands at 88 k-points) on 16 vCPUs (AMD EPYC), summing to 2.0 min.", "BoltzTraP2, band interpolation and Boltzmann transport (8 atoms, 12 bands, 170 irreducible k-points): 13 s on 4 vCPUs (AMD EPYC).", "BoltzTraP2, band interpolation and search for valleys (8 atoms, 12 bands, 170 irreducible k-points): 12 s on 4 vCPUs (AMD EPYC).", "Together these used 40 vCPU-minutes."]}}